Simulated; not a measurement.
{"formula": "LaRu4Sb12", "space_group": "Im-3", "property": "relaxed structure and ground state", "method": {"name": "vdW-DF2", "program": "VASP 6.6.1", "in_general": "The crystal is relaxed with density functional theory in VASP, a plane-wave PAW code, using vdW-DF2, a nonlocal van der Waals functional, with spin. DFT starts from a learned potential's guess (PET-MAD or PET-OMat) where that lies near the starting structure, and from the starting structure too where the guess goes far. A few collinear magnetic orders are tried wherever a moment survives, and the relaxation keeps the starting symmetry unless such an order lowers it. All this is at 0 K, for perfectly ordered crystals, without zero-point energy, spin–orbit coupling or a Hubbard U. VASP gives the energies, forces and stresses, and our own optimiser moves the atoms and the cell, with the stress corrected for the finite cutoff."}, "values": {"volume_Å3_per_atom": 27.12, "density_g_per_cm3": 7.22, "formation_energy_eV_per_atom": -0.183, "band_gap_eV": 0.0, "magnetic_order": "none"}, "structure": {"cell": {"a": 9.733}, "sites": [["La", "2a", 0, 0, 0], ["Ru", "8c", 0.25, 0.25, 0.25], ["Sb", "24g", 0, 0.157, 0.3384]], "relaxed_in": "vdW-DF2", "starting_structure": "a calculated one from the Materials Project", "before_relaxation": {"space_group": "Im-3", "cell": {"a": 9.337}, "sites": [["La", "2a", 0, 0, 0], ["Ru", "8c", 0.25, 0.25, 0.25], ["Sb", "24g", 0, 0.1586, 0.3412]]}}, "notes_on_the_results": {"notes": ["Relaxed LaRu₄Sb₁₂: space group Im-3, 17 atoms in the primitive cell, 27.12 Å³ per atom, 7.22 g/cm³", "Neighbours: La has 12 Sb at 3.63 Å [distorted icosahedron]. Ru has 6 Sb at 2.74 Å [octahedron, angles 85 to 95°]. Sb has 2 Ru at 2.74 Å (126° apart), 2 Sb at 3.06 and 3.14 Å and 1 La at 3.63 Å.", "Formation energy: −0.183 eV per atom, from double hcp La (space group P6_3/mmc), hcp Ru (space group P6_3/mmc) and rhombohedral Sb (space group R-3m).", "Magnetism: no moments survive from a start with parallel spins.", "Band gap (vdW-DF2): none, so it is a metal. The density of states at the Fermi level, averaged over about 0.1 eV, is 0.71 per eV per atom."]}, "run_times": {"this_calculation": ["VASP, vdW-DF2 single point, 2 runs (17 atoms): 1.9 min (3×3×3 k-mesh, spin-polarised, light settings) and 3.3 min (5×5×5 k-mesh) on 32 vCPUs.", "The learned potential PET-OMat, finite-difference Hessian to precondition DFT's relaxation (17 atoms): 13 s on 4 vCPUs (AMD EPYC).", "VASP, vdW-DF2 relaxation (17 atoms, 4×4×4 k-mesh, 4 steps): 7.4 min on 32 vCPUs (AMD EPYC).", "VASP, vdW-DF2 single point with band energies (17 atoms, 5×5×5 k-mesh, bands at 23 k-points): 11 min on 32 vCPUs (AMD EPYC).", "Together these used 13 vCPU-hours."]}}